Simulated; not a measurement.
{"material": "TaIr on β-Ga₂O₃(010)", "family": "contacts to zinc oxide and gallium oxide", "design": {"semiconductor": "beta-Ga2O3", "face": "(010)", "contact": "TaIr"}, "name": "TaIr on β-Ga₂O₃(010)", "semiconductor": "beta-Ga2O3", "semiconductor_face": "(010)", "contact": "TaIr", "contact_structure": "relaxed from COD 1523600", "contact_space_group": "Pmma", "spin": "none, so any magnetic order is left out", "terminating_element": null, "segregated_element": null, "method": "Periodic cells of alternating semiconductor and contact, each with two interfaces and its own orientation of the contact, which takes the strain. The learned potential PET-MAD chose each cell's endings and arrangement. The DFT code then relaxed all but the semiconductor's middle in r²SCAN (PAW, 480 eV). A barrier joins r²SCAN's Fermi level to the bulk's HSE06 band edges through the electrostatic potential in that middle. It and the interface energy are means of the cell's two interfaces. The interface energy is against the bulk semiconductor and the strained contact, whose strain energy is the learned potential's, at the chemical potentials given, which are in the middle of any range that is left free, and against the pure element for any added atoms. That with no reservoir has each cell at the potentials that favour it least, of those that the two crystals allow. A relaxation has settled once its forces are under 0.12 eV/Å and the next step promises under 0.03 eV, or once they are under 0.35 eV/Å and two steps have gained under 0.03 eV.", "check_against_measurements": {"summary": "This method failed its comparison with measurements on such contacts. Against published electron barriers of 28 contacts on ZnO and β-Ga₂O₃, it was 0.57 eV off (root mean square), and 0.28 eV too low on average. The difference between two contacts was 0.75 eV off, which is worse than the 0.25 eV of predicting none, as it makes barriers vary with the metal far more than measured ones do. Compounds and interface energies are unchecked. That comparison came before the search was made to favour stoichiometric faces, and a rerun of most of its cases was still worse than predicting none. The calculated gaps of ZnO and β-Ga₂O₃ are only 2.50 and 4.19 eV, against a measured 3.35 (as quoted in Allen's thesis, University of Canterbury, 2008) and 4.88 (as quoted by Mock et al., Physical Review B 96, 245205, 2017), so hole barriers are probably too low. So these values are this method's, and aren't known to be a real contact's.", "properties": {}}, "notes": ["every interface is clean and at 0 K; the search lets the outer 3 to 4 Å of each crystal mix, which for a reactive metal can take up most or all of the contact, as that may be only 11 Å thick", "the search is short and can miss the lowest arrangement, and the barriers have no image lowering or band bending", "the k-mesh is shifted to leave out the zone's centre, so states at a band's very edge aren't sampled; a negative barrier means that the Fermi level lies in the band, and its size is rough", "in choosing the cells, any more or less O than a stoichiometric face has was priced at whichever end of the semiconductor's range of chemical potentials favours it least"], "caution": "Some of these results are doubtful; see the notes after them.", "electron_barrier_eV": 0.35, "hole_barrier_eV": 3.83, "hse06_band_gap_eV": 4.19, "interface_energy_J_per_m2": 1.33, "interface_energy_with_no_reservoir_J_per_m2": 1.33, "values_are": "means over the cells", "cells_without_a_result": 0, "barrier_standard_error_eV": 0.19, "barrier_standard_error_is": "from the 0.27 eV by which such a contact's cells usually scatter", "chemical_potentials_against_the_elements_eV": {"Ga": -2.61, "O": -1.74, "Ta": -0.64, "Ir": -0.64}, "cells": [{"contact_face": "(100)", "contact_strains_percent": [6.1, -5.7], "area_angstrom2": 69.1, "formula": "Ga60Ir30O90Ta30", "electron_barrier_eV": 0.22, "hole_barrier_eV": 3.96, "interface_energy_J_per_m2": 1.16, "k_mesh": [6, 2, 1], "largest_force_eV_per_angstrom": 0.039, "relaxation_settled": true, "thickest_mixed_layer_angstrom": 0.0, "contact_atoms": 60, "contact_atoms_over_3.6_angstrom_from_the_semiconductors": 40, "structure_from_the_learned_potential": {"lattice_angstrom": [[5.808, 0.0, 0.0], [2.884, 11.902, 0.0], [1.528, -1.973, 37.216]], "species": ["Ta", "Ta", "Ta", "Ta", "Ta", "Ir", "Ir", "Ir", "Ir", "Ir", "Ir", "Ir", "Ir", "Ir", "Ir", "Ta", "Ta", "Ta", "Ta", "Ta", "O", "O", "Ga", "Ga", "O", "Ga", "Ga", "O", "O", "O", "Ga", "Ga", "O", "O", "O", "O", "O", "O", "Ga", "Ga", "O", "O", "O", "O", "O", "Ga", "O", "Ga", "Ga", "Ga", "Ga", "Ga", "Ga", "Ga", "O", "O", "O", "O", "O", "O", "Ga", "Ga", "Ga", "Ga", "O", "O", "O", "O", "O", "O", "Ga", "Ga", "Ga", "Ga", "O", "O", "O", "O", "O", "O", "Ga", "Ga", "Ga", "Ga", "O", "O", "O", "O", "O", "O", "Ga", "Ga", "Ga", "Ga", "O", "O", "O", "O", "O", "O", "Ga", "Ga", "Ga", "Ga", "O", "O", "O", "O", "O", "O", "Ga", "Ga", "Ga", "Ga", "O", "O", "O", "O", "O", "O", "Ga", "Ga", "Ga", "Ga", "O", "O", "O", "O", "O", "O", "Ga", "Ga", "Ga", "Ga", "O", "O", "O", "O", "O", "O", "Ga", "Ga", "Ga", "O", "Ga", "O", "O", "O", "O", "O", "Ga", "Ga", "O", "O", "O", "O", "O", "O", "Ga", "Ga", "O", "O", "O", "Ga", "Ga", "O", "Ga", "Ga", "O", "O", "Ta", "Ta", "Ta", "Ta", "Ta", "Ir", "Ir", "Ir", "Ir", "Ir", "Ir", "Ir", "Ir", "Ir", "Ir", "Ta", "Ta", "Ta", "Ta", "Ta", "Ta", "Ta", "Ta", "Ta", "Ta", "Ir", "Ir", "Ir", "Ir", "Ir", "Ir", "Ir", "Ir", "Ir", "Ir", "Ta", "Ta", "Ta", "Ta", "Ta"], "cartesian_positions_angstrom": [[4.029, 6.042, -15.329], [1.712, 1.28, -15.286], [6.34, 10.826, -15.272], [2.259, 8.448, -15.269], [5.808, 3.663, -15.224], [7.021, 5.986, -14.893], [3.517, 10.714, -14.87], [5.317, 8.376, -14.877], [3.02, 3.582, -14.843], [4.807, 1.238, -14.829], [2.68, 0.154, -13.183], [3.227, 7.242, -13.176], [4.926, 4.925, -13.088], [7.282, 9.698, -13.011], [1.018, 2.426, -13.007], [2.102, 4.823, -12.57], [4.47, 9.531, -12.456], [5.7, 0.032, -12.401], [4.017, 2.5, -12.336], [6.143, 7.323, -12.325], [4.08, 11.1, -11.0], [4.465, 0.806, -10.993], [3.031, 6.946, -10.753], [5.61, 4.909, -10.695], [4.638, 8.083, -10.66], [1.361, 2.226, -10.577], [7.281, 9.727, -10.56], [1.63, 4.193, -10.51], [4.32, 3.512, -10.436], [7.118, 7.782, -10.431], [4.284, 10.711, -9.175], [4.38, 1.282, -9.178], [5.944, 9.872, -9.139], [3.023, 6.04, -9.136], [2.694, 2.045, -9.128], [5.738, 5.841, -9.096], [2.654, 9.888, -9.089], [6.065, 1.947, -9.08], [2.994, 4.112, -9.047], [5.732, 7.762, -9.02], [4.318, 0.125, -7.711], [4.376, 11.79, -7.682], [4.492, 7.983, -7.583], [4.203, 3.909, -7.568], [1.609, 3.893, -7.589], [2.896, 7.073, -7.598], [7.096, 8.009, -7.58], [5.803, 4.812, -7.571], [7.274, 10.077, -7.568], [1.418, 1.833, -7.553], [4.328, 10.832, -6.083], [4.363, 1.059, -6.093], [2.978, 4.069, -6.043], [5.716, 7.832, -6.042], [2.708, 9.974, -6.102], [5.976, 1.936, -6.097], [5.924, 9.863, -6.1], [2.769, 2.034, -6.092], [2.861, 6.008, -6.101], [5.841, 5.898, -6.092], [5.802, 4.873, -4.557], [2.89, 7.029, -4.557], [7.328, 10.013, -4.557], [1.364, 1.888, -4.557], [4.192, 3.996, -4.557], [4.5, 7.906, -4.557], [1.58, 3.888, -4.557], [7.111, 8.013, -4.557], [4.309, 0.045, -4.557], [4.382, 11.857, -4.557], [4.339, 10.824, -3.038], [4.352, 1.078, -3.038], [2.982, 4.062, -3.038], [5.709, 7.839, -3.038], [2.729, 9.947, -3.038], [5.962, 1.955, -3.038], [5.926, 9.839, -3.038], [2.766, 2.062, -3.038], [2.847, 5.996, -3.038], [5.844, 5.906, -3.038], [5.802, 4.873, -1.519], [2.89, 7.029, -1.519], [7.328, 10.013, -1.519], [1.364, 1.888, -1.519], [4.192, 3.996, -1.519], [4.5, 7.906, -1.519], [1.58, 3.888, -1.519], [7.111, 8.013, -1.519], [4.309, 0.045, -1.519], [4.382, 11.857, -1.519], [4.339, 10.824, 0.0], [4.352, 1.078, 0.0], [2.982, 4.062, 0.0], [5.709, 7.839, 0.0], [2.729, 9.947, 0.0], [5.962, 1.955, 0.0], [5.926, 9.839, 0.0], [2.766, 2.062, 0.0], [2.847, 5.996, 0.0], [5.844, 5.906, 0.0], [5.802, 4.873, 1.519], [2.89, 7.029, 1.519], [7.328, 10.013, 1.519], [1.364, 1.888, 1.519], [4.192, 3.996, 1.519], [4.5, 7.906, 1.519], [1.58, 3.888, 1.519], [7.111, 8.013, 1.519], [4.309, 0.045, 1.519], [4.382, 11.857, 1.519], [4.339, 10.824, 3.038], [4.352, 1.078, 3.038], [2.982, 4.062, 3.038], [5.709, 7.839, 3.038], [2.729, 9.947, 3.038], [5.962, 1.955, 3.038], [5.926, 9.839, 3.038], [2.766, 2.062, 3.038], [2.847, 5.996, 3.038], [5.844, 5.906, 3.038], [5.802, 4.873, 4.557], [2.89, 7.029, 4.557], [7.328, 10.013, 4.557], [1.364, 1.888, 4.557], [4.192, 3.996, 4.557], [4.5, 7.906, 4.557], [1.58, 3.888, 4.557], [7.111, 8.013, 4.557], [4.309, 0.045, 4.557], [4.382, 11.857, 4.557], [4.329, 10.833, 6.086], [4.364, 1.06, 6.09], [2.978, 4.07, 6.044], [5.715, 7.834, 6.042], [2.708, 9.975, 6.104], [5.976, 1.937, 6.095], [5.925, 9.864, 6.102], [2.77, 2.034, 6.092], [2.86, 6.009, 6.102], [5.841, 5.9, 6.091], [1.419, 1.834, 7.551], [7.277, 10.079, 7.571], [5.802, 4.813, 7.568], [7.094, 8.014, 7.584], [2.894, 7.073, 7.599], [1.608, 3.895, 7.586], [4.203, 3.911, 7.57], [4.49, 7.984, 7.58], [4.377, 11.79, 7.685], [4.318, 0.125, 7.707], [5.724, 7.765, 9.018], [2.991, 4.114, 9.048], [6.064, 1.954, 9.076], [2.658, 9.896, 9.095], [5.732, 5.842, 9.093], [2.696, 2.046, 9.12], [3.02, 6.04, 9.135], [5.947, 9.88, 9.148], [4.381, 1.283, 9.17], [4.288, 10.721, 9.187], [7.107, 7.771, 10.433], [4.316, 3.512, 10.44], [1.631, 4.188, 10.51], [7.284, 9.721, 10.562], [1.365, 2.223, 10.568], [4.624, 8.095, 10.651], [5.618, 4.902, 10.687], [3.025, 6.943, 10.755], [4.463, 0.809, 10.982], [4.082, 11.119, 11.015], [6.114, 7.336, 12.318], [3.992, 2.514, 12.337], [5.679, 0.054, 12.401], [4.436, 9.538, 12.459], [2.076, 4.828, 12.578], [1.116, 2.343, 13.008], [7.355, 9.616, 13.01], [5.012, 4.849, 13.094], [3.308, 7.162, 13.18], [2.803, 0.053, 13.193], [4.853, 1.341, 14.833], [3.062, 3.687, 14.864], [3.559, 10.819, 14.868], [5.36, 8.483, 14.876], [7.05, 6.085, 14.905], [6.061, 3.625, 15.23], [2.521, 8.421, 15.283], [6.627, 10.793, 15.287], [2.001, 1.246, 15.292], [4.32, 6.031, 15.327], [4.974, 10.119, 17.433], [6.712, 7.744, 17.456], [4.429, 2.97, 17.435], [6.164, 0.586, 17.439], [2.65, 5.352, 17.43], [3.884, 7.744, 17.465], [5.648, 5.351, 17.484], [3.348, 0.598, 17.469], [7.958, 10.122, 17.496], [1.591, 2.97, 17.459], [6.528, 9.505, 19.768], [2.46, 7.128, 19.747], [5.996, 2.349, 19.763], [4.793, 11.886, 19.744], [4.195, 4.744, 19.742], [3.708, 9.507, 19.791], [5.441, 7.119, 19.79], [3.151, 2.349, 19.795], [7.785, 11.879, 19.796], [7.194, 4.745, 19.758]]}, "structure_relaxed_in_r2scan": {"lattice_angstrom": [[5.808, 0.0, 0.0], [2.884, 11.902, 0.0], [1.373, -2.079, 37.098]], "species": ["Ta", "Ta", "Ta", "Ta", "Ta", "Ir", "Ir", "Ir", "Ir", "Ir", "Ir", "Ir", "Ir", "Ir", "Ir", "Ta", "Ta", "Ta", "Ta", "Ta", "O", "O", "Ga", "Ga", "O", "Ga", "Ga", "O", "O", "O", "Ga", "Ga", "O", "O", "O", "O", "O", "O", "Ga", "Ga", "O", "O", "O", "O", "O", "Ga", "O", "Ga", "Ga", "Ga", "Ga", "Ga", "Ga", "Ga", "O", "O", "O", "O", "O", "O", "Ga", "Ga", "Ga", "Ga", "O", "O", "O", "O", "O", "O", "Ga", "Ga", "Ga", "Ga", "O", "O", "O", "O", "O", "O", "Ga", "Ga", "Ga", "Ga", "O", "O", "O", "O", "O", "O", "Ga", "Ga", "Ga", "Ga", "O", "O", "O", "O", "O", "O", "Ga", "Ga", "Ga", "Ga", "O", "O", "O", "O", "O", "O", "Ga", "Ga", "Ga", "Ga", "O", "O", "O", "O", "O", "O", "Ga", "Ga", "Ga", "Ga", "O", "O", "O", "O", "O", "O", "Ga", "Ga", "Ga", "Ga", "O", "O", "O", "O", "O", "O", "Ga", "Ga", "Ga", "O", "Ga", "O", "O", "O", "O", "O", "Ga", "Ga", "O", "O", "O", "O", "O", "O", "Ga", "Ga", "O", "O", "O", "Ga", "Ga", "O", "Ga", "Ga", "O", "O", "Ta", "Ta", "Ta", "Ta", "Ta", "Ir", "Ir", "Ir", "Ir", "Ir", "Ir", "Ir", "Ir", "Ir", "Ir", "Ta", "Ta", "Ta", "Ta", "Ta", "Ta", "Ta", "Ta", "Ta", "Ta", "Ir", "Ir", "Ir", "Ir", "Ir", "Ir", "Ir", "Ir", "Ir", "Ir", "Ta", "Ta", "Ta", "Ta", "Ta"], "cartesian_positions_angstrom": [[4.11, 6.057, -15.302], [1.789, 1.277, -15.266], [6.412, 10.835, -15.249], [2.313, 8.449, -15.249], [5.854, 3.651, -15.193], [7.03, 6.006, -14.896], [3.528, 10.746, -14.86], [5.339, 8.413, -14.823], [3.049, 3.617, -14.836], [4.846, 1.262, -14.772], [2.704, 0.085, -13.167], [3.185, 7.177, -13.143], [4.956, 4.897, -13.055], [7.285, 9.658, -12.98], [1.102, 2.387, -12.97], [2.076, 4.823, -12.644], [4.385, 9.567, -12.423], [5.717, -0.011, -12.438], [4.088, 2.478, -12.376], [5.995, 7.384, -12.329], [4.092, 11.14, -10.959], [4.442, 0.842, -11.028], [3.01, 6.945, -10.745], [5.621, 4.881, -10.687], [4.616, 8.106, -10.642], [1.37, 2.225, -10.566], [7.291, 9.707, -10.553], [1.648, 4.207, -10.512], [4.342, 3.489, -10.397], [7.085, 7.762, -10.425], [4.286, 10.718, -9.168], [4.385, 1.307, -9.218], [5.946, 9.873, -9.102], [3.02, 6.036, -9.117], [2.699, 2.05, -9.09], [5.732, 5.849, -9.086], [2.67, 9.862, -9.061], [6.072, 1.939, -9.058], [3.011, 4.111, -9.075], [5.717, 7.767, -9.026], [4.321, 0.133, -7.721], [4.38, 11.788, -7.659], [4.49, 7.968, -7.563], [4.204, 3.925, -7.553], [1.612, 3.901, -7.564], [2.891, 7.063, -7.6], [7.088, 7.998, -7.55], [5.806, 4.821, -7.578], [7.275, 10.084, -7.581], [1.421, 1.832, -7.557], [4.328, 10.827, -6.088], [4.366, 1.054, -6.114], [2.977, 4.068, -6.066], [5.719, 7.832, -6.061], [2.701, 9.986, -6.085], [5.981, 1.923, -6.078], [5.926, 9.865, -6.074], [2.77, 2.031, -6.067], [2.859, 6.008, -6.085], [5.835, 5.897, -6.077], [5.802, 4.873, -4.557], [2.89, 7.029, -4.557], [7.328, 10.013, -4.557], [1.364, 1.888, -4.557], [4.192, 3.996, -4.557], [4.5, 7.906, -4.557], [1.58, 3.888, -4.557], [7.111, 8.013, -4.557], [4.309, 0.045, -4.557], [4.382, 11.857, -4.557], [4.339, 10.824, -3.038], [4.352, 1.078, -3.038], [2.982, 4.062, -3.038], [5.709, 7.839, -3.038], [2.729, 9.947, -3.038], [5.962, 1.955, -3.038], [5.926, 9.839, -3.038], [2.766, 2.062, -3.038], [2.847, 5.996, -3.038], [5.844, 5.906, -3.038], [5.802, 4.873, -1.519], [2.89, 7.029, -1.519], [7.328, 10.013, -1.519], [1.364, 1.888, -1.519], [4.192, 3.996, -1.519], [4.5, 7.906, -1.519], [1.58, 3.888, -1.519], [7.111, 8.013, -1.519], [4.309, 0.045, -1.519], [4.382, 11.857, -1.519], [4.339, 10.824, 0.0], [4.352, 1.078, 0.0], [2.982, 4.062, 0.0], [5.709, 7.839, 0.0], [2.729, 9.947, 0.0], [5.962, 1.955, 0.0], [5.926, 9.839, 0.0], [2.766, 2.062, 0.0], [2.847, 5.996, 0.0], [5.844, 5.906, 0.0], [5.802, 4.873, 1.519], [2.89, 7.029, 1.519], [7.328, 10.013, 1.519], [1.364, 1.888, 1.519], [4.192, 3.996, 1.519], [4.5, 7.906, 1.519], [1.58, 3.888, 1.519], [7.111, 8.013, 1.519], [4.309, 0.045, 1.519], [4.382, 11.857, 1.519], [4.339, 10.824, 3.038], [4.352, 1.078, 3.038], [2.982, 4.062, 3.038], [5.709, 7.839, 3.038], [2.729, 9.947, 3.038], [5.962, 1.955, 3.038], [5.926, 9.839, 3.038], [2.766, 2.062, 3.038], [2.847, 5.996, 3.038], [5.844, 5.906, 3.038], [5.802, 4.873, 4.557], [2.89, 7.029, 4.557], [7.328, 10.013, 4.557], [1.364, 1.888, 4.557], [4.192, 3.996, 4.557], [4.5, 7.906, 4.557], [1.58, 3.888, 4.557], [7.111, 8.013, 4.557], [4.309, 0.045, 4.557], [4.382, 11.857, 4.557], [4.33, 10.828, 6.09], [4.368, 1.056, 6.109], [2.98, 4.069, 6.066], [5.721, 7.832, 6.061], [2.704, 9.984, 6.086], [5.984, 1.925, 6.076], [5.928, 9.864, 6.072], [2.773, 2.033, 6.068], [2.862, 6.009, 6.086], [5.837, 5.898, 6.078], [1.427, 1.834, 7.555], [7.28, 10.079, 7.581], [5.81, 4.821, 7.577], [7.095, 7.997, 7.556], [2.896, 7.06, 7.604], [1.617, 3.905, 7.557], [4.208, 3.925, 7.555], [4.496, 7.964, 7.565], [4.381, 11.788, 7.663], [4.327, 0.128, 7.709], [5.724, 7.765, 9.032], [3.014, 4.109, 9.072], [6.076, 1.952, 9.049], [2.673, 9.87, 9.068], [5.738, 5.845, 9.088], [2.708, 2.049, 9.087], [3.03, 6.033, 9.123], [5.951, 9.873, 9.102], [4.393, 1.296, 9.201], [4.293, 10.716, 9.173], [7.098, 7.762, 10.428], [4.342, 3.481, 10.407], [1.656, 4.205, 10.505], [7.292, 9.712, 10.556], [1.376, 2.233, 10.56], [4.628, 8.101, 10.644], [5.631, 4.88, 10.688], [3.023, 6.947, 10.752], [4.462, 0.815, 10.994], [4.104, 11.126, 10.974], [6.028, 7.384, 12.339], [4.125, 2.484, 12.349], [5.745, 0.0, 12.43], [4.433, 9.576, 12.436], [2.08, 4.826, 12.658], [1.093, 2.364, 12.965], [7.284, 9.662, 12.98], [5.005, 4.88, 13.061], [3.228, 7.175, 13.148], [2.843, 0.145, 13.153], [4.84, 1.329, 14.837], [3.04, 3.665, 14.831], [3.534, 10.814, 14.816], [5.307, 8.465, 14.845], [6.998, 6.074, 14.869], [6.012, 3.628, 15.222], [2.44, 8.457, 15.24], [6.527, 10.823, 15.263], [1.927, 1.24, 15.252], [4.256, 6.046, 15.294], [4.9, 10.069, 17.387], [6.633, 7.684, 17.356], [4.339, 2.921, 17.363], [6.076, 0.538, 17.368], [2.571, 5.291, 17.353], [3.793, 7.708, 17.407], [5.552, 5.314, 17.434], [3.249, 0.572, 17.445], [7.877, 10.089, 17.446], [1.502, 2.934, 17.44], [6.475, 9.44, 19.673], [2.393, 7.071, 19.634], [5.918, 2.291, 19.689], [4.71, 11.83, 19.668], [4.141, 4.69, 19.666], [3.636, 9.468, 19.744], [5.377, 7.09, 19.729], [3.073, 2.322, 19.758], [7.691, 11.84, 19.733], [7.116, 4.72, 19.709]]}}, {"contact_face": "(100)", "contact_strains_percent": [5.9, -5.5], "area_angstrom2": 69.1, "formula": "Ga64Ir30O96Ta30", "electron_barrier_eV": 0.48, "hole_barrier_eV": 3.7, "interface_energy_J_per_m2": 1.5, "depth_of_the_deepest_atom_whose_bonding_differs_from_the_bulks_angstrom": 4.6, "k_mesh": [6, 2, 1], "largest_force_eV_per_angstrom": 0.098, "relaxation_settled": true, "thickest_mixed_layer_angstrom": 0.0, "contact_atoms": 60, "contact_atoms_over_3.6_angstrom_from_the_semiconductors": 38, "structure_from_the_learned_potential": {"lattice_angstrom": [[5.808, 0.0, 0.0], [2.884, 11.902, 0.0], [-2.824, 0.109, 39.462]], "species": ["Ta", "Ta", "Ta", "Ta", "Ir", "Ta", "Ir", "Ir", "Ir", "Ir", "Ta", "Ir", "Ir", "Ir", "Ir", "Ir", "Ta", "Ta", "Ta", "Ta", "O", "O", "Ga", "Ga", "Ga", "Ga", "O", "O", "O", "O", "O", "O", "Ga", "O", "O", "O", "Ga", "Ga", "O", "Ga", "Ga", "O", "O", "Ga", "O", "O", "Ga", "O", "Ga", "O", "O", "O", "O", "Ga", "O", "O", "O", "Ga", "Ga", "Ga", "Ga", "Ga", "Ga", "Ga", "O", "O", "O", "O", "O", "O", "Ga", "Ga", "Ga", "Ga", "O", "O", "O", "O", "O", "O", "Ga", "Ga", "Ga", "Ga", "O", "O", "O", "O", "O", "O", "Ga", "Ga", "Ga", "Ga", "O", "O", "O", "O", "O", "O", "Ga", "Ga", "Ga", "Ga", "O", "O", "O", "O", "O", "O", "Ga", "Ga", "Ga", "Ga", "O", "O", "O", "O", "O", "O", "Ga", "Ga", "Ga", "Ga", "O", "O", "O", "O", "O", "O", "Ga", "Ga", "Ga", "Ga", "O", "O", "O", "O", "O", "O", "Ga", "Ga", "Ga", "Ga", "O", "O", "O", "O", "O", "O", "O", "Ga", "Ga", "O", "O", "O", "O", "Ga", "O", "Ga", "Ga", "O", "Ga", "Ga", "O", "O", "O", "Ga", "O", "O", "O", "O", "Ga", "O", "O", "Ga", "Ga", "Ga", "O", "O", "Ta", "Ta", "Ta", "Ta", "Ir", "Ir", "Ir", "Ir", "Ta", "Ir", "Ir", "Ir", "Ir", "Ir", "Ir", "Ta", "Ta", "Ta", "Ta", "Ta", "Ta", "Ta", "Ta", "Ta", "Ta", "Ir", "Ir", "Ir", "Ir", "Ir", "Ir", "Ir", "Ir", "Ir", "Ir", "Ta", "Ta", "Ta", "Ta", "Ta"], "cartesian_positions_angstrom": [[2.366, 1.565, -16.998], [7.515, 8.679, -17.069], [5.719, 6.295, -16.982], [3.452, 11.119, -17.028], [4.501, 8.641, -16.464], [4.003, 3.941, -17.042], [2.716, 6.283, -16.402], [5.441, 1.712, -16.493], [1.231, 3.966, -16.343], [6.116, 10.904, -16.454], [4.322, 0.421, -14.61], [4.907, 5.068, -14.781], [6.526, 7.588, -14.693], [8.263, 9.95, -14.798], [3.254, 2.869, -14.62], [1.472, 0.364, -14.552], [3.576, 7.403, -14.21], [6.138, 2.731, -13.974], [1.762, 5.229, -13.847], [5.356, 9.84, -13.915], [3.62, 9.151, -13.162], [3.165, 6.273, -12.576], [5.766, 0.303, -12.313], [2.966, 0.196, -12.214], [6.109, 7.554, -12.226], [3.77, 3.393, -12.245], [6.454, 5.673, -12.156], [5.965, 2.341, -12.05], [6.013, 10.008, -12.099], [2.977, 1.914, -11.518], [7.449, 8.079, -10.94], [1.37, 0.01, -10.918], [3.13, 6.963, -10.839], [7.314, 11.801, -10.729], [4.833, 7.665, -10.776], [4.303, 4.205, -10.662], [5.982, 4.914, -10.562], [7.198, 9.902, -10.527], [1.68, 3.933, -10.389], [1.435, 2.084, -10.47], [4.278, 10.871, -9.288], [2.942, 6.09, -9.224], [5.824, 9.789, -9.217], [4.355, 1.045, -9.19], [2.732, 9.895, -9.17], [5.965, 1.909, -9.103], [3.046, 4.136, -9.084], [5.948, 5.944, -9.043], [5.631, 7.809, -9.018], [2.82, 2.049, -8.969], [4.387, 11.809, -7.694], [4.323, 0.012, -7.645], [7.096, 8.06, -7.664], [2.858, 7.043, -7.638], [4.215, 4.042, -7.596], [4.458, 7.945, -7.569], [1.611, 3.893, -7.553], [5.846, 4.863, -7.544], [1.413, 1.862, -7.552], [7.368, 10.019, -7.55], [4.357, 10.842, -6.098], [4.361, 1.052, -6.091], [2.981, 4.075, -6.052], [5.693, 7.849, -6.032], [2.757, 9.936, -6.08], [5.971, 1.932, -6.102], [5.938, 9.841, -6.107], [2.784, 2.043, -6.076], [2.832, 6.022, -6.114], [5.852, 5.933, -6.065], [5.802, 4.873, -4.557], [2.89, 7.029, -4.557], [7.328, 10.013, -4.557], [1.364, 1.888, -4.557], [4.192, 3.996, -4.557], [4.5, 7.906, -4.557], [1.58, 3.888, -4.557], [7.111, 8.013, -4.557], [4.309, 0.045, -4.557], [4.382, 11.857, -4.557], [4.339, 10.824, -3.038], [4.352, 1.078, -3.038], [2.982, 4.062, -3.038], [5.709, 7.839, -3.038], [2.729, 9.947, -3.038], [5.962, 1.955, -3.038], [5.926, 9.839, -3.038], [2.766, 2.062, -3.038], [2.847, 5.996, -3.038], [5.844, 5.906, -3.038], [5.802, 4.873, -1.519], [2.89, 7.029, -1.519], [7.328, 10.013, -1.519], [1.364, 1.888, -1.519], [4.192, 3.996, -1.519], [4.5, 7.906, -1.519], [1.58, 3.888, -1.519], [7.111, 8.013, -1.519], [4.309, 0.045, -1.519], [4.382, 11.857, -1.519], [4.339, 10.824, 0.0], [4.352, 1.078, 0.0], [2.982, 4.062, 0.0], [5.709, 7.839, 0.0], [2.729, 9.947, 0.0], [5.962, 1.955, 0.0], [5.926, 9.839, 0.0], [2.766, 2.062, 0.0], [2.847, 5.996, 0.0], [5.844, 5.906, 0.0], [5.802, 4.873, 1.519], [2.89, 7.029, 1.519], [7.328, 10.013, 1.519], [1.364, 1.888, 1.519], [4.192, 3.996, 1.519], [4.5, 7.906, 1.519], [1.58, 3.888, 1.519], [7.111, 8.013, 1.519], [4.309, 0.045, 1.519], [4.382, 11.857, 1.519], [4.339, 10.824, 3.038], [4.352, 1.078, 3.038], [2.982, 4.062, 3.038], [5.709, 7.839, 3.038], [2.729, 9.947, 3.038], [5.962, 1.955, 3.038], [5.926, 9.839, 3.038], [2.766, 2.062, 3.038], [2.847, 5.996, 3.038], [5.844, 5.906, 3.038], [5.802, 4.873, 4.557], [2.89, 7.029, 4.557], [7.328, 10.013, 4.557], [1.364, 1.888, 4.557], [4.192, 3.996, 4.557], [4.5, 7.906, 4.557], [1.58, 3.888, 4.557], [7.111, 8.013, 4.557], [4.309, 0.045, 4.557], [4.382, 11.857, 4.557], [4.371, 10.798, 6.038], [4.309, 1.068, 6.092], [2.996, 4.077, 6.026], [5.738, 7.805, 6.025], [2.742, 9.978, 6.096], [5.905, 1.984, 6.054], [5.946, 9.84, 6.049], [2.736, 2.094, 6.132], [2.842, 5.976, 6.109], [5.831, 5.851, 6.154], [7.14, 7.992, 7.45], [1.268, 1.851, 7.511], [7.364, 10.083, 7.571], [4.467, 11.888, 7.533], [4.48, 7.857, 7.57], [1.461, 3.835, 7.679], [4.171, 3.948, 7.639], [2.869, 6.993, 7.662], [4.376, 0.136, 7.69], [5.72, 4.919, 7.751], [5.754, 8.025, 8.943], [5.998, 9.878, 8.879], [2.831, 3.951, 8.999], [4.49, 10.858, 9.054], [2.806, 10.165, 9.147], [2.941, 5.847, 9.198], [0.451, 1.72, 9.254], [4.56, 1.01, 9.307], [3.064, 2.122, 9.399], [5.695, 5.957, 9.384], [7.297, 7.863, 9.992], [4.487, 8.285, 10.524], [8.042, 9.364, 10.723], [1.64, 4.053, 10.567], [4.964, 11.627, 10.642], [1.732, 1.608, 10.701], [1.487, 6.146, 10.678], [4.288, 6.247, 10.794], [4.594, 0.338, 11.054], [5.046, 3.22, 11.635], [6.074, 11.187, 12.337], [0.985, 3.904, 12.389], [4.639, 8.697, 12.434], [5.002, 1.473, 12.676], [7.553, 8.827, 13.096], [5.779, 6.324, 13.03], [2.143, 1.651, 13.168], [3.412, 11.029, 13.259], [2.824, 6.386, 13.076], [3.878, 4.01, 13.272], [4.159, 0.356, 14.875], [1.75, 4.977, 14.935], [5.54, 9.939, 14.834], [5.932, 2.717, 14.936], [3.932, 7.679, 14.964], [2.505, 9.908, 15.506], [1.345, 0.369, 15.463], [6.655, 7.531, 15.469], [4.877, 5.183, 15.511], [3.132, 2.749, 15.548], [5.983, 2.727, 17.502], [1.897, 5.104, 17.508], [3.66, 7.502, 17.526], [5.404, 9.884, 17.41], [7.129, 12.258, 17.484], [3.121, 2.754, 18.129], [4.79, 5.116, 18.091], [6.604, 7.512, 18.055], [8.308, 9.901, 18.088], [4.236, 12.253, 18.059], [5.163, 1.554, 19.885], [1.04, 3.931, 19.851], [2.777, 6.283, 19.893], [4.559, 8.692, 19.822], [6.244, 11.061, 19.864], [3.987, 3.939, 20.545], [5.709, 6.319, 20.449], [7.459, 8.692, 20.431], [3.371, 11.07, 20.434], [2.25, 1.564, 20.418]]}, "structure_relaxed_in_r2scan": {"lattice_angstrom": [[5.808, 0.0, 0.0], [2.884, 11.902, 0.0], [-2.31, 0.643, 39.356]], "species": ["Ta", "Ta", "Ta", "Ta", "Ir", "Ta", "Ir", "Ir", "Ir", "Ir", "Ta", "Ir", "Ir", "Ir", "Ir", "Ir", "Ta", "Ta", "Ta", "Ta", "O", "O", "Ga", "Ga", "Ga", "Ga", "O", "O", "O", "O", "O", "O", "Ga", "O", "O", "O", "Ga", "Ga", "O", "Ga", "Ga", "O", "O", "Ga", "O", "O", "Ga", "O", "Ga", "O", "O", "O", "O", "Ga", "O", "O", "O", "Ga", "Ga", "Ga", "Ga", "Ga", "Ga", "Ga", "O", "O", "O", "O", "O", "O", "Ga", "Ga", "Ga", "Ga", "O", "O", "O", "O", "O", "O", "Ga", "Ga", "Ga", "Ga", "O", "O", "O", "O", "O", "O", "Ga", "Ga", "Ga", "Ga", "O", "O", "O", "O", "O", "O", "Ga", "Ga", "Ga", "Ga", "O", "O", "O", "O", "O", "O", "Ga", "Ga", "Ga", "Ga", "O", "O", "O", "O", "O", "O", "Ga", "Ga", "Ga", "Ga", "O", "O", "O", "O", "O", "O", "Ga", "Ga", "Ga", "Ga", "O", "O", "O", "O", "O", "O", "Ga", "Ga", "Ga", "Ga", "O", "O", "O", "O", "O", "O", "O", "Ga", "Ga", "O", "O", "O", "O", "Ga", "O", "Ga", "Ga", "O", "Ga", "Ga", "O", "O", "O", "Ga", "O", "O", "O", "O", "Ga", "O", "O", "Ga", "Ga", "Ga", "O", "O", "Ta", "Ta", "Ta", "Ta", "Ir", "Ir", "Ir", "Ir", "Ta", "Ir", "Ir", "Ir", "Ir", "Ir", "Ir", "Ta", "Ta", "Ta", "Ta", "Ta", "Ta", "Ta", "Ta", "Ta", "Ta", "Ir", "Ir", "Ir", "Ir", "Ir", "Ir", "Ir", "Ir", "Ir", "Ir", "Ta", "Ta", "Ta", "Ta", "Ta"], "cartesian_positions_angstrom": [[2.459, 1.636, -17.012], [7.466, 8.685, -17.034], [5.694, 6.282, -16.99], [3.493, 11.142, -16.963], [4.578, 8.697, -16.532], [4.03, 3.955, -17.062], [2.731, 6.345, -16.399], [5.545, 1.702, -16.563], [1.275, 4.025, -16.426], [6.176, 10.982, -16.472], [4.41, 0.53, -14.6], [4.939, 5.144, -14.81], [6.5, 7.614, -14.718], [8.29, 9.98, -14.841], [3.298, 2.966, -14.659], [1.591, 0.408, -14.615], [3.642, 7.464, -14.247], [6.236, 2.8, -13.993], [1.824, 5.276, -13.861], [5.421, 9.889, -13.963], [3.692, 9.193, -13.182], [3.19, 6.348, -12.603], [5.978, 0.24, -12.489], [3.22, 0.23, -12.202], [6.16, 7.553, -12.247], [3.883, 3.32, -12.28], [6.528, 5.663, -12.144], [6.029, 2.453, -12.1], [6.058, 10.075, -12.124], [2.991, 1.927, -11.5], [7.445, 8.094, -10.904], [1.323, 0.045, -10.893], [3.139, 6.982, -10.856], [7.184, 11.785, -10.577], [4.85, 7.666, -10.789], [4.312, 4.208, -10.673], [5.991, 4.92, -10.574], [7.17, 9.919, -10.51], [1.648, 3.908, -10.306], [1.425, 2.064, -10.49], [4.261, 10.887, -9.311], [2.957, 6.096, -9.23], [5.802, 9.776, -9.175], [4.347, 1.047, -9.15], [2.724, 9.892, -9.138], [5.958, 1.919, -9.076], [3.075, 4.128, -9.123], [5.953, 5.951, -9.041], [5.622, 7.812, -9.034], [2.826, 2.067, -8.933], [4.378, 11.82, -7.697], [4.324, 0.004, -7.601], [7.088, 8.048, -7.624], [2.85, 7.03, -7.65], [4.213, 4.066, -7.593], [4.455, 7.92, -7.559], [1.6, 3.902, -7.506], [5.849, 4.88, -7.555], [1.405, 1.883, -7.568], [7.371, 10.012, -7.556], [4.358, 10.852, -6.123], [4.356, 1.06, -6.09], [2.977, 4.074, -6.075], [5.692, 7.852, -6.055], [2.757, 9.946, -6.062], [5.973, 1.925, -6.084], [5.937, 9.843, -6.083], [2.781, 2.048, -6.041], [2.832, 6.022, -6.103], [5.845, 5.936, -6.053], [5.802, 4.873, -4.557], [2.89, 7.029, -4.557], [7.328, 10.013, -4.557], [1.364, 1.888, -4.557], [4.192, 3.996, -4.557], [4.5, 7.906, -4.557], [1.58, 3.888, -4.557], [7.111, 8.013, -4.557], [4.309, 0.045, -4.557], [4.382, 11.857, -4.557], [4.339, 10.824, -3.038], [4.352, 1.078, -3.038], [2.982, 4.062, -3.038], [5.709, 7.839, -3.038], [2.729, 9.947, -3.038], [5.962, 1.955, -3.038], [5.926, 9.839, -3.038], [2.766, 2.062, -3.038], [2.847, 5.996, -3.038], [5.844, 5.906, -3.038], [5.802, 4.873, -1.519], [2.89, 7.029, -1.519], [7.328, 10.013, -1.519], [1.364, 1.888, -1.519], [4.192, 3.996, -1.519], [4.5, 7.906, -1.519], [1.58, 3.888, -1.519], [7.111, 8.013, -1.519], [4.309, 0.045, -1.519], [4.382, 11.857, -1.519], [4.339, 10.824, 0.0], [4.352, 1.078, 0.0], [2.982, 4.062, 0.0], [5.709, 7.839, 0.0], [2.729, 9.947, 0.0], [5.962, 1.955, 0.0], [5.926, 9.839, 0.0], [2.766, 2.062, 0.0], [2.847, 5.996, 0.0], [5.844, 5.906, 0.0], [5.802, 4.873, 1.519], [2.89, 7.029, 1.519], [7.328, 10.013, 1.519], [1.364, 1.888, 1.519], [4.192, 3.996, 1.519], [4.5, 7.906, 1.519], [1.58, 3.888, 1.519], [7.111, 8.013, 1.519], [4.309, 0.045, 1.519], [4.382, 11.857, 1.519], [4.339, 10.824, 3.038], [4.352, 1.078, 3.038], [2.982, 4.062, 3.038], [5.709, 7.839, 3.038], [2.729, 9.947, 3.038], [5.962, 1.955, 3.038], [5.926, 9.839, 3.038], [2.766, 2.062, 3.038], [2.847, 5.996, 3.038], [5.844, 5.906, 3.038], [5.802, 4.873, 4.557], [2.89, 7.029, 4.557], [7.328, 10.013, 4.557], [1.364, 1.888, 4.557], [4.192, 3.996, 4.557], [4.5, 7.906, 4.557], [1.58, 3.888, 4.557], [7.111, 8.013, 4.557], [4.309, 0.045, 4.557], [4.382, 11.857, 4.557], [4.381, 10.808, 6.056], [4.309, 1.059, 6.112], [2.997, 4.068, 6.045], [5.734, 7.817, 6.049], [2.743, 10.0, 6.082], [5.912, 1.956, 6.042], [5.949, 9.849, 6.006], [2.737, 2.082, 6.1], [2.847, 5.966, 6.074], [5.825, 5.852, 6.143], [7.15, 8.0, 7.414], [1.268, 1.853, 7.523], [7.394, 10.07, 7.598], [4.474, 11.895, 7.534], [4.481, 7.858, 7.557], [1.458, 3.828, 7.637], [4.174, 3.936, 7.618], [2.868, 6.988, 7.639], [4.404, 0.134, 7.699], [5.712, 4.932, 7.764], [5.755, 8.01, 8.963], [5.98, 9.858, 8.805], [2.816, 3.956, 8.992], [4.503, 10.858, 9.062], [2.826, 10.146, 9.146], [2.854, 5.823, 9.079], [0.471, 1.726, 9.265], [4.577, 1.025, 9.324], [3.062, 2.121, 9.365], [5.67, 5.976, 9.362], [7.327, 7.861, 9.958], [4.547, 8.361, 10.56], [8.182, 9.264, 10.748], [1.674, 4.103, 10.582], [5.006, 11.609, 10.64], [1.774, 1.601, 10.729], [1.672, 6.158, 10.663], [4.461, 6.207, 10.935], [4.626, 0.399, 11.073], [5.101, 3.245, 11.651], [6.14, 11.226, 12.338], [1.023, 3.919, 12.418], [4.766, 8.76, 12.452], [5.018, 1.514, 12.731], [7.639, 8.92, 13.123], [5.923, 6.365, 13.068], [2.122, 1.673, 13.198], [3.445, 11.102, 13.301], [2.906, 6.463, 13.069], [3.897, 4.039, 13.326], [4.163, 0.407, 14.931], [1.818, 5.074, 14.969], [5.598, 10.006, 14.88], [5.975, 2.773, 14.977], [4.03, 7.709, 14.999], [2.564, 9.941, 15.556], [1.34, 0.375, 15.489], [6.753, 7.623, 15.469], [4.968, 5.235, 15.453], [3.1, 2.766, 15.534], [5.958, 2.707, 17.517], [1.89, 5.095, 17.517], [3.67, 7.498, 17.539], [5.4, 9.886, 17.445], [7.116, 12.252, 17.523], [3.11, 2.742, 18.14], [4.783, 5.117, 18.053], [6.622, 7.496, 18.052], [8.273, 9.884, 18.136], [4.248, 12.248, 18.094], [5.177, 1.546, 19.879], [1.02, 3.892, 19.837], [2.786, 6.258, 19.888], [4.575, 8.678, 19.824], [6.256, 11.055, 19.94], [4.069, 3.983, 20.451], [5.72, 6.307, 20.426], [7.462, 8.647, 20.398], [3.417, 11.075, 20.388], [2.325, 1.6, 20.41]]}}], "notes_on_the_results": {"notes": ["at electron barriers under 0.31 eV the Fermi level is inside r²SCAN's own conduction band, whose electrons may hold the barrier up", "the valence edge is the highest level on the k-mesh, without spin–orbit coupling, so the gap and the hole barrier may be a little over this method's converged values"]}, "run_times": ["structure search with the learned potential PET-MAD, 2 runs (210 to 220 atoms): 1,075 to 1,263 s each on 16 vCPUs (AMD EPYC).", "r²SCAN relaxation, 2 runs (210 to 220 atoms): 661 to 892 s each on 16 vCPUs (AMD EPYC).", "r²SCAN single point (210 atoms): 1,173 s on 16 vCPUs (AMD EPYC).", "r²SCAN single point (220 atoms): 296 s on 16 vCPUs (AMD EPYC)."]}